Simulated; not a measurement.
{"formula": "Y4CuAg2Al", "space_group": "R-3m", "property": "electric field gradients and quadrupole couplings", "method": {"name": "r²SCAN", "program": "dft", "known_error": "In our tests on 74 crystals, 83 quadrupole couplings of various elements lay typically 10% from the measured ones, and within 25% four times in five, though small ones can be far off."}, "notes": ["The gradients are for atoms at rest. Vzz is the tensor's principal value of largest size. A coupling is the size of eQVzz/h, for the isotope's tabulated quadrupole moment Q (Stone, IAEA, INDC(NDS)-0833, 2021). A site's number counts its element's sites in the structure's order."], "caution": "Some of these results are doubtful; see the notes after them.", "structure": {"cell": {"a": 5.083, "c": 24.807}, "sites": [["Y", "6c", 0, 0, 0.1204], ["Y", "6c", 0, 0, 0.3711], ["Cu", "3a", 0, 0, 0], ["Ag", "6c", 0, 0, 0.2446], ["Al", "3b", 0, 0, 0.5]], "relaxed_in": "r²SCAN", "starting_structure": "a calculated one from the Alexandria database"}, "values": {"sites": {"Y1": {"Vzz_1e21_V_per_m2": 0.69, "asymmetry": 0.0}, "Y2": {"Vzz_1e21_V_per_m2": -1.56, "asymmetry": 0.0}, "Cu": {"Vzz_1e21_V_per_m2": 1.09, "asymmetry": 0.0, "Vzz_axis": "along c (towards a neighbouring Y)", "isotope": "63Cu", "quadrupole_coupling_size_MHz": 5.82, "highest_NQR_line_MHz": 2.91}, "Ag": {"Vzz_1e21_V_per_m2": 0.16, "asymmetry": 0.0}, "Al": {"Vzz_1e21_V_per_m2": -0.6, "asymmetry": 0.0, "isotope": "27Al", "quadrupole_coupling_size_MHz": 2.14, "highest_NQR_line_MHz": 0.641}}}, "ground_state": {"method": "r²SCAN", "program": "dft", "energy_above_hull_meV_per_atom": 26, "magnetic_order": "none"}, "notes_on_the_results": {"notes": ["By Löwdin's projections, Cu's d orbitals hold 9.70 electrons, and dxy + dx²−y² − (dxz + dyz)/2 − dz² is 0.00, with z along the axis of Vzz. These counts move charge from anions to cations, so they compare only between sites with like neighbours, and to about 0.03 electron. A positive imbalance makes Vzz more positive, but uneven p orbitals, which aren't counted, often outweigh it.", "At Y1, Y2, Ag and Al, a coarser mesh of k-points may change the gradient by up to a quarter, or by 0.04 × 10²¹ V/m² where it is small."]}, "run_times": {"this_property": ["r²SCAN single point with electric field gradients, 2 runs (8 atoms): 9 s (1,323 k-points) and 14 s (2,048 k-points) on 16 vCPUs (AMD EPYC).", "r²SCAN single point (8 atoms, 500 k-points): 19 s on 4 vCPUs (AMD EPYC).", "Together these used 7.4 vCPU-minutes."]}}